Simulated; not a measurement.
{"formula": "Ba2Mg7H18", "space_group": "P-1", "property": "refractive index and optical absorption", "method": {"name": "r²SCAN by independent particles, moved to HSE06's gap, without excitons, local fields, phonons or spin–orbit coupling", "program": "dft", "known_error": "In our tests on 54 crystals with direct gaps over 1.2 eV, it missed the refractive index measured below the gap by 3% on average, while Abbe numbers were about a quarter too high, and absorption near the edge was often only half the measured."}, "notes": ["Coordinates of k are in the reciprocal axes of the conventional cell.", "The remaining notes are on the crystal's structure and ground state.", "The gap in r²SCAN is typically 20 to 30% too narrow, by our tests."], "structure": {"cell": {"a": 6.814, "b": 7.018, "c": 7.246, "alpha": 94.03, "beta": 92.49, "gamma": 116.35}, "sites": [["Ba", "2i", 0.3155, 0.687, 0.1315], ["Mg", "1a", 0, 0, 0], ["Mg", "2i", 0.1763, 0.3764, 0.6919], ["Mg", "2i", 0.1865, 0.8651, 0.6759], ["Mg", "2i", 0.3915, 0.2665, 0.3766], ["H", "2i", 0.0752, 0.2801, 0.9241], ["H", "2i", 0.0969, 0.1336, 0.2574], ["H", "2i", 0.0998, 0.599, 0.7812], ["H", "2i", 0.107, 0.7732, 0.4246], ["H", "2i", 0.2752, 0.0026, 0.9369], ["H", "2i", 0.2953, 0.1731, 0.6196], ["H", "2i", 0.3244, 0.5109, 0.4742], ["H", "2i", 0.471, 0.5559, 0.818], ["H", "2i", 0.4916, 0.9237, 0.6831]], "relaxed_in": "r²SCAN", "starting_structure": "a guess, made by putting other elements into another crystal's structure, and relaxing or resizing it with learned potentials"}, "values": {"refractive_index_at_long_wavelengths": 1.92, "electronic_permittivity": 3.68, "refractive_index_at_589_nm": 1.98, "refractive_index_at_589_nm_by_polarisation": {"at 42° from c": 1.97, "at 48° from a": 1.98, "at 33° from b": 1.98}, "birefringence_at_long_wavelengths": 0.013, "birefringence_at_589_nm": 0.014, "abbe_number": 22, "onset_of_direct_absorption_at_1_per_μm_eV": 5.13, "onset_above_band_gap_eV": 0.24, "onset_of_direct_absorption_at_10_per_μm_eV": 5.24, "direct_absorption_at_589_nm_per_μm": 0, "efficiency_of_an_ideal_solar_cell_0.5_μm_thick_by_direct_absorption_percent": 0.0}, "ground_state": {"method": "r²SCAN", "program": "dft", "energy_above_hull_meV_per_atom": 0, "magnetic_order": "none"}, "notes_on_the_results": {"notes": ["Every transition is moved up by 0.50 eV, which makes the least direct gap 5.11 eV, as in HSE06. The band gap in HSE06 is 4.89 eV, and without phonons nothing is absorbed between the two.", "The transition across r²SCAN's least direct gap, at a point near k = (0.17, −0.39, 0.43), is weak: its Kane energy 2|p|²/m is 0.25 eV, as a mean over polarisations. The first transition at that point whose mean Kane energy is 1 eV or more lies 0.58 eV higher.", "The polarisations' onsets lie close together: their spread, from where one reaches 1 per μm to where all do, is 0.05 eV.", "Up to 12 eV, the mean ε₂, smoothed by 0.1 eV, has a peak of 7.4 at 6.9 eV.", "The onsets share the error of HSE06's gap. In our tests on crystals other than halides to which it gave 4 to 6 eV, HSE06 missed 14 measured band gaps by 0.4 eV on average, nearly always too narrow, and 28 edges of absorption by as much, either way."]}, "run_times": {"this_property": ["HSE06 single point with band energies (27 atoms, 3×3×3 k-mesh, bands at 14 k-points): 19 s on 16 vCPUs (AMD EPYC).", "r²SCAN single point with independent-particle optics (27 atoms, 60 k-points, 136 bands, k·p interpolation between the k-points): 25 s on 16 vCPUs (AMD EPYC).", "r²SCAN single point with independent-particle optics (27 atoms, 60 k-points, 1 k-point for the optics, 57 empty bands): 9 s on 16 vCPUs (AMD EPYC).", "Together these used 14 vCPU-minutes."]}}